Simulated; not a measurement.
{"series": "Capture at the (+2/+1) level of Sn_Ga in zinc-blende GaAs, alone and with a neighbouring defect", "what_changes": "the neighbour", "about": "These values are gathered from the members' own records, and the series may have further members that aren't given here. A pair of members is compared in the methods that have both. The methods disagree on it if two put it in opposite orders, each by more than any stated margin, and it's otherwise too close to tell if one is within that margin. Signs are counted likewise. A percentage is null where the mean size is within the margin. Agreement between methods doesn't show that they're right.", "quantities": [{"quantity": "the level above the valence band, in eV", "methods_and_checks": ["DFT, in supercells of 120 to 224 sites, with the screened hybrid HSE06, r²SCAN with 1/ε∞ of exact exchange (DD-r²SCAN), the middle-range hybrid HISS and plain r²SCAN. Each has its own band edges and its own curves, along the line between the two charges' minima. A small v is a vacancy. HSE06's levels passed their lab check, missing 55 measured ones, mostly in Si, Ge and GaN, by 0.13 eV on average (10% of the gap), while HISS's and r²SCAN's failed it. HSE06's differences within a host missed by 0.14 eV, nearly their own mean size, its only three in oxides were about 0.4 eV too shallow, and no gate oxide or silicon nitride was checked."], "members": [{"member": "Sn_Ga–v_As", "note": "+1 is never the stable charge. Its own record has further notes.", "HSE06": 0.72, "DD-r²SCAN": 0.67, "HISS": 0.96, "r²SCAN": 0.44}, {"member": "Sn_Ga–H_i", "note": "+1 is never the stable charge. Its own record has further notes.", "DD-r²SCAN": 0.74, "HISS": 1.03}, {"member": "O_As–Sn_Ga", "note": "+1 is never the stable charge. Its own record has further notes.", "HSE06": 0.27, "HISS": 0.48, "r²SCAN": 0.02}, {"member": "S_As–Sn_Ga", "note": "+1 is never the stable charge. Its own record has further notes.", "DD-r²SCAN": 0.85, "HISS": 1.08, "r²SCAN": 0.64}, {"member": "As_Ga–Sn_Ga", "note": "Its own record has further notes.", "HSE06": 0.57, "HISS": 0.76}, {"member": "Se_As–Sn_Ga", "note": "+1 is never the stable charge. Its own record has further notes.", "HSE06": 1.07, "DD-r²SCAN": 1.02, "HISS": 1.27, "r²SCAN": 0.8}]}, {"quantity": "the mean of the two charges' relaxation energies, in eV", "methods_and_checks": ["DFT, in supercells of 120 to 224 sites, with the screened hybrid HSE06, r²SCAN with 1/ε∞ of exact exchange (DD-r²SCAN), the middle-range hybrid HISS and plain r²SCAN. Each has its own band edges and its own curves, along the line between the two charges' minima. A small v is a vacancy. These missed their lab check: 20 in HSE06, mostly in GaN, were too large by 0.17 eV on average (53% of their mean), as an offset and not a factor, though changes within a host were good to 28%."], "members": [{"member": "Sn_Ga–v_As", "note": "+1 is never the stable charge. Its own record has further notes."}, {"member": "Sn_Ga–H_i", "note": "+1 is never the stable charge. Its own record has further notes. HSE06's, DD-r²SCAN's and r²SCAN's rest on an extended curve."}, {"member": "O_As–Sn_Ga", "note": "+1 is never the stable charge. Its own record has further notes. r²SCAN's rests on an extended curve."}, {"member": "S_As–Sn_Ga", "note": "+1 is never the stable charge. Its own record has further notes. HSE06's, DD-r²SCAN's, HISS's and r²SCAN's rest on an extended curve."}, {"member": "As_Ga–Sn_Ga", "note": "Its own record has further notes."}, {"member": "Se_As–Sn_Ga", "note": "+1 is never the stable charge. Its own record has further notes. HSE06's, DD-r²SCAN's, HISS's and r²SCAN's rest on an extended curve."}]}, {"quantity": "the classical barrier to capturing an electron, in eV, where the level is in the gap and the curves give one under 2.5", "methods_and_checks": ["DFT, in supercells of 120 to 224 sites, with the screened hybrid HSE06, r²SCAN with 1/ε∞ of exact exchange (DD-r²SCAN), the middle-range hybrid HISS and plain r²SCAN. Each has its own band edges and its own curves, along the line between the two charges' minima. A small v is a vacancy. These missed their lab check: half of 16 in HSE06 were 0.12 to 2.3 eV where the measured activation energy is under 0.09, so a high one doesn't show that the real capture is slow."], "members": [{"member": "Sn_Ga–v_As", "note": "+1 is never the stable charge. Its own record has further notes. HSE06's, DD-r²SCAN's and r²SCAN's rest on an extended curve.", "HSE06": 0.01, "DD-r²SCAN": 0.02, "r²SCAN": 0.0}, {"member": "Sn_Ga–H_i", "note": "+1 is never the stable charge. Its own record has further notes. HSE06's, DD-r²SCAN's, HISS's and r²SCAN's rest on an extended curve."}, {"member": "O_As–Sn_Ga", "note": "+1 is never the stable charge. Its own record has further notes."}, {"member": "S_As–Sn_Ga", "note": "+1 is never the stable charge. Its own record has further notes. HSE06's, DD-r²SCAN's, HISS's and r²SCAN's rest on an extended curve.", "HSE06": 0.0, "DD-r²SCAN": 0.01, "HISS": 0.02, "r²SCAN": 0.0}, {"member": "As_Ga–Sn_Ga", "note": "Its own record has further notes."}, {"member": "Se_As–Sn_Ga", "note": "+1 is never the stable charge. Its own record has further notes. HSE06's, DD-r²SCAN's, HISS's and r²SCAN's rest on an extended curve.", "HSE06": 0.0, "DD-r²SCAN": 0.0, "HISS": 0.01, "r²SCAN": 0.01}]}, {"quantity": "the classical barrier to capturing a hole, in eV, where the level is in the gap and the curves give one under 2.5", "methods_and_checks": ["DFT, in supercells of 120 to 224 sites, with the screened hybrid HSE06, r²SCAN with 1/ε∞ of exact exchange (DD-r²SCAN), the middle-range hybrid HISS and plain r²SCAN. Each has its own band edges and its own curves, along the line between the two charges' minima. A small v is a vacancy. These missed their lab check: half of 16 in HSE06 were 0.12 to 2.3 eV where the measured activation energy is under 0.09, so a high one doesn't show that the real capture is slow."], "members": [{"member": "Sn_Ga–v_As", "note": "+1 is never the stable charge. Its own record has further notes.", "r²SCAN": 0.02}, {"member": "Sn_Ga–H_i", "note": "+1 is never the stable charge. Its own record has further notes."}, {"member": "O_As–Sn_Ga", "note": "+1 is never the stable charge. Its own record has further notes."}, {"member": "S_As–Sn_Ga", "note": "+1 is never the stable charge. Its own record has further notes. r²SCAN's rests on an extended curve.", "DD-r²SCAN": 0.08, "r²SCAN": 0.02}, {"member": "As_Ga–Sn_Ga", "note": "Its own record has further notes."}, {"member": "Se_As–Sn_Ga", "note": "+1 is never the stable charge. Its own record has further notes. DD-r²SCAN's rests on an extended curve."}]}]}